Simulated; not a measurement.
{"formula": "Rb2TmBiS4", "space_group": "P2/m", "property": "relaxed structure and formation energy", "method": {"name": "r²SCAN+rVV10", "program": "Our DFT code, and our DFT code for spin–orbit coupling"}, "notes": ["A learned potential took the relaxation's first steps, and DFT finished it. No distortion of lower symmetry was looked for, except any that an order of spins or orbitals brings, so the crystal may be unstable against one.", "The values with spin–orbit coupling rest on a further run, with no atom moved. All the others leave it out. In our tests on four compounds of Pb, formation energies lay 0.12 eV per atom below measured enthalpies on average without the coupling, and 0.03 below with it.", "The hull is built from a list of measured and predicted phases of these elements, in the same method. Most of those were relaxed by a learned potential and then loosely by DFT, which in a few left the potential's cell as it was.", "A label such as Rb1 counts that element's sites, in the structure's order.", "Our list of phases has no other structure of this formula, so none was compared.", "Tm is calculated as trivalent, with its 4f electrons held in the core, so their moment and levels are left out. Its PAW file is pslibrary's, regenerated with an added f projector that was set by agreement with VASP.", "Without spin–orbit coupling, the gap in r²SCAN+rVV10 of a compound of Pb, Bi or Po can be far wider than the real one, as it is in PbTe and Bi₂Te₃.", "With spin–orbit coupling a gap in r²SCAN+rVV10 is usually too narrow, so it needn't be nearer the real one than the gap without."], "structure": {"cell": {"a": 7.075, "b": 4.047, "c": 7.946, "beta": 106.9}, "sites": [["Rb", "1a", 0, 0, 0], ["Rb", "1e", 0.5, 0.5, 0], ["Tm", "1f", 0, 0.5, 0.5], ["Bi", "1g", 0.5, 0, 0.5], ["S", "2m", 0.221, 0, 0.6933], ["S", "2n", 0.2558, 0.5, 0.3011]], "relaxed_in": "r²SCAN+rVV10", "before_relaxation": {"source": "a calculated one from the Alexandria database", "space_group": "P2/m", "cell": {"a": 7.159, "b": 4.103, "c": 8.031, "beta": 106.99}, "sites": [["Rb", "1a", 0, 0, 0], ["Rb", "1e", 0.5, 0.5, 0], ["Tm", "1f", 0, 0.5, 0.5], ["Bi", "1g", 0.5, 0, 0.5], ["S", "2m", 0.2203, 0, 0.6914], ["S", "2n", 0.2562, 0.5, 0.3031]]}}, "values": {"formation_energy_eV_per_atom": -1.555, "energy_above_hull_meV_per_atom": 0, "band_gap_eV": 2.4, "gap_is_direct": false, "least_direct_gap_eV": 2.62, "density_g_per_cm3": 5.17, "volume_Å3_per_atom": 27.21, "magnetic_order_without_4f_moments": "none", "formation_energy_with_spin_orbit_eV_per_atom": -1.509, "band_gap_with_spin_orbit_eV": 1.88, "least_direct_gap_with_spin_orbit_eV": 2.01, "dimensions_of_bonding": 3, "is_polar": false, "nearest_neighbours_Å": {"Tm–S": 2.73, "Bi–S": 2.83, "Rb–S": 3.25}, "neighbours": {"Rb1": "6 S (4 at 3.25 and 2 at 3.26 Å) [RbS₆ octahedron, angles 75 to 105°]", "Rb2": "6 S (2 at 3.33 and 4 at 3.34 Å) [RbS₆ octahedron, angles 75 to 105°]", "Tm": "6 S (2 at 2.73 and 4 at 2.74 Å) [TmS₆ octahedron, angles 85 to 95°]", "Bi": "6 S at 2.83 Å [BiS₆ octahedron, angles 84 to 96°]", "S1": "2 Tm at 2.74 Å, 1 Bi at 2.83 Å and 3 Rb (1 at 3.26 and 2 at 3.34 Å)", "S2": "1 Tm at 2.73 Å, 2 Bi at 2.83 Å and 3 Rb (2 at 3.25 and 1 at 3.33 Å)"}, "lowest_mixture_of_other_formulas": [{"formula": "RbBiS2", "space_group": "R-3m", "share_of_atoms": 0.5, "formation_energy_eV_per_atom": -0.934, "structure_is_from": "the Materials Project"}, {"formula": "RbTmS2", "space_group": "R-3m", "share_of_atoms": 0.5, "formation_energy_eV_per_atom": -2.176, "structure_is_from": "the Materials Project"}], "energy_above_that_mixture_meV_per_atom": 0}, "notes_on_the_results": {"notes": ["Through its 6 S, Tm shares edges with 2 Tm and 4 Bi. Through its 6 S, Bi shares edges with 4 Tm and 2 Bi. That count leaves out Rb.", "The formation energy is relative to bcc Rb, hcp Tm (with weak ferromagnetic 5d moments in r²SCAN+rVV10; another order or stacking of that metal may lie slightly lower), rhombohedral Bi and orthorhombic S₈.", "Formation energies here have false steps from one lanthanide to the next. The energy above the hull mostly cancels these steps. These calculations overstate the lanthanides' contraction. In our r²SCAN tests against measured cells, insulators' volumes were typically 2% too large with Pr or Nd and 1 to 2% too small with Dy to Tm, against 0.5% too large with Y, La or Lu. Tm's empty 4f level may really lie below the conduction band, and narrow the gap.", "No moments survive from a start with parallel spins.", "The band gap is indirect, from the zone-boundary point k = (0, 0.5, 0.5) to the zone-boundary point k = (0, 0, 0.5). The least direct gap lies at the zone-boundary point k = (0.5, 0, 0). Here k is in the reciprocal axes of the conventional cell.", "The earlier builds can't add it with PAW files that hold 4f electrons in the core. The two runs' gaps are 1.88 eV with the coupling and 2.40 eV without it, and the gap that is given adds that change to the ground state's own."], "on_the_method": {"known_error": "On compounds with a large volume per atom in our tests, it missed measured formation enthalpies by 0.06 eV per atom and volumes by 1.7% on average. Its competing phases and elements may have used any of our builds. Put on one zero, their energies agreed within 0.13 meV per atom in nine of ten, but about one magnetic run in fifty ended in another state."}}, "run_times": {"relaxation_and_ground_state": ["The learned potential PET-OMat, first guess at the structure, which DFT may not use (8 atoms): 8 s on 4 vCPUs (Intel Xeon).", "Our DFT code, r²SCAN+rVV10 single point, 2 runs (8 atoms): 16 s (168 k-points) and 21 s (48 k-points, spin-polarised) on 4 vCPUs (Intel Xeon).", "Our DFT code, r²SCAN+rVV10 relaxation (8 atoms, 48 k-points, 5 steps): 27 s on 4 vCPUs (Intel Xeon).", "Our DFT code, r²SCAN+rVV10 single point with band energies (8 atoms, 48 k-points, bands at 113 k-points): 9 s on 16 vCPUs (Intel Xeon).", "Our DFT code, r²SCAN+rVV10 single point with band energies, 2 runs (8 atoms, 48 k-points): 11 s (bands at 11 k-points) and 20 s (bands at 49 k-points) on 4 vCPUs (Intel Xeon).", "Our DFT code, r²SCAN+rVV10 single point with band energies (8 atoms, 32 k-points, bands at 12 k-points): 15 s on 4 vCPUs (Intel Xeon).", "Our DFT code, r²SCAN+rVV10+SOC single point with band energies (8 atoms, 32 k-points, bands at 12 k-points, with a search for the band edges over many further k-points): 1.7 min on 4 vCPUs (Intel Xeon).", "Together these used 17 vCPU-minutes."]}}